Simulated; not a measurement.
{"formula": "YRh2Ir", "space_group": "R-3m", "property": "Bader charges", "method": {"name": "r²SCAN, with Bader's analysis of the density", "program": "our DFT code", "known_error": "In our tests on over 100 crystals, our DFT code's and VASP's mean charges of an element differed by 0.01 e in the median, and by about 0.3 e at most, in perchlorates, where our DFT code's match a calculation with all the electrons."}, "notes": ["Sites are numbered by element in the order of the structure's list, and are given only where an element's atoms differ by 0.05 e or more.", "A Bader charge is not an oxidation state: in a salt it's usually smaller, and in an alloy it also counts how the atoms share the space.", "Our own script averages the atoms' charges, and gives any maximum of the density on a bond between two like atoms of a non-metal or metalloid to those atoms.", "Electrons between the atoms, as in an electride, count as an atom's unless the density has a maximum there.", "The values leave out spin–orbit coupling."], "structure": {"cell": {"a": 5.236, "c": 26.167}, "sites": [["Y", "3a", 0, 0, 0], ["Y", "6c", 0, 0, 0.1387], ["Rh", "18h", 0.1655, 0.8345, 0.4152], ["Ir", "3b", 0, 0, 0.5], ["Ir", "6c", 0, 0, 0.3325]], "relaxed_in": "r²SCAN", "starting_structure": "a calculated one from the Alexandria database"}, "values": {"mean_charges_e": {"Y": 1.76, "Rh": -0.52, "Ir": -0.73}, "charges_of_unlike_sites_e": {"Y1": 1.83, "Y2": 1.73, "Ir1": -1.09, "Ir2": -0.55}, "mean_basin_volumes_Å3": {"Y": 14.5, "Rh": 17.6, "Ir": 19.4}}, "ground_state": {"method": "r²SCAN", "program": "our DFT code", "energy_above_hull_meV_per_atom": 54, "magnetic_order": "none"}, "run_times": {"this_property": ["Our DFT code, r²SCAN single point with Bader charges (12 atoms, 500 k-points): 38 s on 4 vCPUs (Intel Xeon)."]}}